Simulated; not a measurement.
{"formula": "MgSO4", "space_group": "Cmcm", "property": "surface energy and band edges", "of": {"face": "(1 1 2)", "termination": "O, with O at 0.26 Å and O at 0.46 Å beneath it as cut"}, "method": {"name": "r²SCAN on a slab, with HSE06 for the band edges that are marked so", "program": "dft", "known_error": "In our tests on ten faces, ionisation energies were on average 0.4 eV off in HSE06 and 0.8 in r²SCAN, and up to 1.1 and 1.7 too low (MgO), and seven faces' affinities 0.3 and 0.4 eV off on average, and up to 0.9 and 1.2; the surface energy is untested."}, "notes": ["The band edges are the crystal's own, and leave out the face's states in the gap.", "The cut breaks 7.8 Mg–O (2.14 Å) and 3.9 S–O (1.46 Å) bonds per nm², for the two new faces together.", "The slab is bare and stoichiometric. A learned potential (PET-OMat) chose its cut and starting positions, from which r²SCAN relaxed it, with its middle held. A reconstruction may have been missed.", "The remaining notes are on the crystal's structure and ground state.", "The gap in r²SCAN is typically 20 to 30% too narrow, by our tests."], "caution": "Some of these results are doubtful; see the notes after them.", "structure": {"cell": {"a": 5.184, "b": 7.899, "c": 6.464}, "sites": [["Mg", "4a", 0, 0, 0], ["S", "4c", 0, 0.351, 0.25], ["O", "8f", 0, 0.2493, 0.0621], ["O", "8g", 0.2346, 0.4622, 0.25]], "relaxed_in": "r²SCAN", "starting_structure": "a measured one from the Crystallography Open Database", "slab": {"atoms": 72, "thickness_A": 15.5, "surface_cell": {"a": 4.72, "b": 10.86, "gamma": 95.1}}}, "values": {"surface_energy_J_per_m2": 0.53, "ionisation_energy_eV": 8.58, "electron_affinity_eV": 1.99, "ionisation_energy_hse06_eV": 9.48, "electron_affinity_hse06_eV": 1.7, "gap_at_face_eV": 6.13, "filled_surface_states_above_valence_top_eV": 0.36, "empty_surface_states_below_conduction_bottom_eV": 0.1, "tensile_surface_stress_averaged_over_directions_N_per_m": 0.0, "outer_atoms_move_out_from_slab_middle_A": {"O": -0.08}}, "ground_state": {"method": "r²SCAN", "program": "dft", "energy_above_hull_meV_per_atom": 0, "magnetic_order": "none"}, "notes_on_the_results": {"notes": ["Relaxing forms new S–O bonds of 1.48 Å in place of severed ones.", "It moves O atoms by up to 1.8 Å, so the values are of a face that has rearranged, and may no longer end as it was cut.", "The gap is wider than any in our tests, so the band edges may be off by more than in those."]}, "run_times": {"this_property": ["The learned potential PET-OMat, first guess at the structure, which DFT may not use (12 atoms): 14 s on 4 vCPUs (AMD EPYC).", "The learned potential PET-OMat, screening and relaxations of candidate slabs, 3 runs (at most 128 atoms): from 82 s (1 face) to 9.8 min (13 faces) on 16 vCPUs (AMD EPYC), summing to 14 min.", "r²SCAN relaxation in a fixed cell, 8 runs (cell with vacuum): from 14 s (36 atoms, 12 k-points, 6 steps) to 55 s (120 atoms, 4 k-points, 7 steps) on 16 vCPUs (AMD EPYC), summing to 4.2 min.", "r²SCAN single point, 10 runs (cell with vacuum): from 10 s (48 atoms, 6 k-points) to 49 s (120 atoms, 9 k-points) on 16 vCPUs (AMD EPYC), summing to 3.6 min.", "r²SCAN single point, 5 runs: from 10 s (12 atoms, 100 k-points) to 23 s (36 atoms, 6 k-points, cell with vacuum) on 4 vCPUs (AMD EPYC), summing to 78 s.", "r²SCAN single point with band energies, 4 runs (cell with vacuum): from 46 s (72 atoms, 10 k-points, bands at 22 k-points) to 89 s (120 atoms, 9 k-points, bands at 17 k-points) on 16 vCPUs (AMD EPYC), summing to 4.2 min.", "r²SCAN single point with band energies, 2 runs (12 atoms, bands at 1 k-point): 6 s (48 k-points) and 7 s (64 k-points) on 4 vCPUs (AMD EPYC).", "HSE06 single point with band energies (12 atoms, 48 k-points, bands at 1 k-point): 9 s on 16 vCPUs (AMD EPYC).", "HSE06 single point, 4 runs (cell with vacuum): from 3.2 min (36 atoms, 6 k-points) to 64 min (72 atoms, 4 k-points) on 16 vCPUs (AMD EPYC), summing to 82 min.", "Together these used 29 vCPU-hours.", "These runs were for 4 cuts of its faces together."]}}